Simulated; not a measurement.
{"formula": "Ge2SiSe6", "space_group": "C2/c", "property": "band gap's change with temperature", "method": {"name": "the non-adiabatic theory of Allen, Heine and Cardona, with r²SCAN's electrons and harmonic phonons from displaced atoms in a supercell, and a learned potential's thermal expansion", "program": "VASP 6.6.1, with our DFT code for the Born charges, the electronic permittivity and the expansion's effect on the gap; UPET 0.3.1 for the learned potentials; phonopy 4.13.0 to test the phonons; and our own scripts for the force constants, the longest polar waves, Fröhlich's estimate and the expansion", "known_error": "In our tests on tetrahedral group IV, III–V and II–VI semiconductors, 12 slopes near 300 K were typically 12% off measurement, mostly too gentle, and 15 zero-point shifts 40% off (most against the values in Miglio et al., arXiv:2011.12765), mostly too large in size, but other crystals may err far more: in LiH the method missed nearly all of the gap's measured fall from 0 to 300 K."}, "notes": ["The thermal expansion is by the quasi-harmonic approximation to first order, in the learned potential PET-OMAD, on a structure that the potential relaxed and DFT didn't. Its strains are put on the cell that is given, and DFT gives their effect on the gap.", "Such potentials' expansions are typically 10 to 20% off measurement, and sometimes far more, and they often err on which axis expands more.", "The phonons were calculated in one supercell, of 72 atoms and with one wave vector for its electrons, and interpolated to a mesh of 8×8×12, with a correction for longer polar waves.", "A broadening of the levels by 20 meV leaves the polar phonons' part of the slope unsure by about 20%, and usually too steep.", "Each shift, and each change of the cell, is from the static crystal, whose atoms are at rest. A band edge's shift is positive upward in energy. The edges' wave vectors are the ground state's, and a real or warm crystal may order its valleys otherwise. Excitons, spin–orbit coupling and the phonons' anharmonicity are left out.", "The vibrations are calculated without rVV10, in the cell that was relaxed with it.", "Fröhlich's binding, αħω, is what the field of the polar phonons alone would give a carrier at its band edge, and is only for comparison. Its mass is the square of the mean of √m over directions and over the edge's bands, a polar phonon's energy from the edge.", "A band edge's k is in the reciprocal vectors of the cell that is given.", "The remaining notes are on the crystal's structure and ground state.", "The gap in r²SCAN+rVV10 is typically 20 to 30% too narrow, by our tests."], "caution": "Some of these results are doubtful; see the notes after them.", "values": {"slope_at_300_K_meV_per_K": null, "zero_point_shift_meV": null, "shift_at_300_K_meV": null}, "structure": {"cell": {"a": 13.059, "b": 13.3, "c": 6.125, "beta": 115.54}, "sites": [["Ge", "8f", 0.2129, 0.0855, 0.3694], ["Si", "4e", 0, 0.301, 0.25], ["Se", "8f", 0.0974, 0.4013, 0.5819], ["Se", "8f", 0.1134, 0.2216, 0.1092], ["Se", "8f", 0.1529, 0.0737, 0.6799]], "relaxed_in": "r²SCAN+rVV10", "starting_structure": "a calculated one from the Alexandria database"}, "ground_state": {"method": "r²SCAN+rVV10", "program": "our DFT code", "energy_above_hull_meV_per_atom": 51, "band_gap_eV": 1.39, "magnetic_order": "none"}, "notes_on_the_results": {"notes": ["No value is given.", "In r²SCAN a phonon branch is imaginary or nearly so between the wave vectors that were calculated.", "Either the crystal is close to a distortion or the interpolation fails, and harmonic averages can't be trusted.", "The run's numbers follow all the same, and may be far off.", "At a fixed lattice, zero-point motion moves the valence edge (at the zone-boundary point k = (0, 1, 0)) by +46 meV and the conduction edge (at the zone-boundary point k = (0, 1, 0)) by −56, and so the gap by −102.", "At 300 K these are +108, −103 and −210 meV.", "For comparison, the long-range field of polar phonons alone would bind a hole by 28 meV (α = 1.1, with ⟨√m⟩² = 1.3 electron masses), and an electron by 19 meV (α = 0.72, with ⟨√m⟩² = 0.65 electron masses).", "That is Fröhlich's αħω, with ε∞ = 7.0, ε₀ = 9.7 and a mean polar phonon of 27 meV.", "The phonons' mean energy is 22 meV.", "The atoms' root mean square displacements along one axis at 0 and 300 K are, in pm: Si 5.1 and 11.9; Ge 4.4 and 11.8; Se 5.0 and 14.4.", "The expansion changes the volume by +0.28% at 0 K and +1.04% at 300 K, by which temperature it has changed a by −0.33%, b by −0.09% and c by +0.81%.", "That would move the gap by +4 meV at 0 K and +2 meV at 300 K, with a slope of −0.014 meV/K.", "A second learned potential, PET-MAD, gives its own expansion, likewise of a structure that it relaxed, which moves the gap by +3 meV at 0 K and +14 meV at 300 K, with a slope of +0.057 meV/K.", "In all, the gap lies −98 meV from the static crystal's at 0 K, and −208 meV at 300 K.", "Near 300 K it changes by −0.544 meV/K: −0.530 by vibrations and −0.014 by expansion.", "With the static gap of 1.39 eV in r²SCAN+rVV10, that leaves 1.18 eV at 300 K.", "None of these shifts is settled.", "Halving that mesh moves the shifts at 0 and 300 K by 10 and 4 meV, and the slope by 0.06 meV/K.", "Some phonons come out imaginary or next to zero from the interpolation, and the imaginary ones are left out.", "A second run, in a wider supercell, could outlast the 20 hours that a run is given here.", "In VASP's runs for the vibrations, the gap between the wave vectors of the ground state's edges is 1.42 eV before any shift."]}, "run_times": {"this_property": ["Our DFT code, r²SCAN single point (18 atoms, 45 k-points): 23 s on 4 vCPUs (Intel Xeon).", "Our DFT code, r²SCAN DFPT permittivity and Born charges with their ground state (18 atoms, 45 k-points, further k-points of its own for the field's response): 2.8 min on 4 vCPUs (AMD EPYC 9R45).", "The learned potential PET-OMAD, relaxation, and quasi-harmonic phonons in supercells (18-atom unit cell): 64 s on 16 vCPUs (Intel Xeon).", "Our DFT code, r²SCAN+rVV10 single point, 7 runs (18 atoms, 90 k-points): 9 to 12 s each on 16 vCPUs (AMD EPYC), summing to 74 s.", "Our DFT code, r²SCAN+rVV10 single point with band energies, 7 runs (18 atoms, 24 k-points): from 11 s (bands at 52 k-points) to 16 s (bands at 51 k-points) on 16 vCPUs (AMD EPYC), summing to 98 s.", "The learned potential PET-MAD, relaxation, and quasi-harmonic phonons in supercells (18-atom unit cell): 81 s on 16 vCPUs (Intel Xeon).", "Our DFT code, r²SCAN+rVV10 single point with band energies, 4 runs (18 atoms, 24 k-points): from 21 s (bands at 18 k-points) to 48 s (bands at 17 k-points) on 4 vCPUs, summing to 2.2 min."]}}